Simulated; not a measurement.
{"fragment": "Co(CH2CHCH2)(CO)3", "formula": "CoC6H5O3", "covered_by": "I*, 8 in the cell, or 5.1 a nm²", "face": "CoSi(100)", "about": "Part of a network of reactions for the thermal atomic layer deposition of CoSi on itself. The slab was cut from the crystal at rev-vdW-DF2's lattice (a = 4.419 Å), and is 7.5 Å thick, with its lowest 50% of atoms held and Co and Si outermost. In rev-vdW-DF2 it had the lowest surface energy, by only 1 to 3%, of 29 endings of 6 low-index faces that aren't polar, each in its smallest cell, at chemical potentials midway between those of the film's equilibria with its two neighbouring solids. In rev-vdW-DF2's tests of this slab with Cl, CO and an adatom, a finer k-mesh than the energies' moved an energy of adsorption by up to 0.008 eV (0.5%), a wider cell (where the site was the same) by 0.005 eV (0.3%), and more held layers by 0.01 eV (0.7%), where the percentages are of those energies' mean size. The clean slab has no moment in rev-vdW-DF2, but r²SCAN+rVV10 has a magnetic state that is 20 meV an atom lower, which isn't used.", "method": "Plane-wave PAW DFT in our DFT code. rev-vdW-DF2 made the structures and vibrations, from starts that learned potentials proposed, and r²SCAN+rVV10, optB88-vdW and RPBE are single points on those structures. optB88-vdW is close kin to rev-vdW-DF2, so their agreement shows little. RPBE has no dispersion, so it binds large fragments too weakly, to the slab and to each other. A star marks what is adsorbed. Energies are electronic, with no zero-point energy unless they say so. PET-MAD ran with D3 dispersion. The slab is Co64Si64, with its lowest 64 atoms held, in a cell of 1.56 nm² by 30 Å, with a dipole correction. Its k-mesh is 2×2 shifted for structures and 2×2 shifted for energies, which are extrapolated from a Gaussian smearing of 0.2 eV. Each energy had a search for lower electronic states. rev-vdW-DF2's also tested for a magnet, and the other methods have spin only where it found one. In a bond or a structure the slab's atoms are marked (s) and the layer's (l), and z is from the slab's highest atom under the layer alone. Atoms count as bonded within 1.22 times the sum of their covalent radii plus 0.1 Å, and hollows of different stacking aren't told apart. Wavenumbers are with the slab held still, so by the reduced mass the stretch of a bond to one of its atoms is too low, by up to about half where that atom is much the lighter. The layer is held still too, so the stretch of a heavy atom's bond to one of its light atoms can be several times too low. The layer's copies are spectators, and whatever the equation names is added to them. Every structure has that same count, which stay whole on the slab but are arranged anew, and its energy is taken against the layer alone, as its own search arranged it, which needn't be the lowest way. What is added can squeeze the spectators into the rest of a small cell, which can cost more than on a wide face at this coverage. Only a metal atom that is added, bare or in a complex, may bond to spectators, and not if one of its ligands is their like. Any other bond to one counts as another species, and so as another step. Whether such a layer would form, or last at a process's temperature, isn't tested here.", "the_layer_alone_in_rev-vdW-DF2": {"copies_by_their_bonds": {"I to 1 Co and 1 Si": 8}}, "known_errors": ["Against 9 binding energies of H, O and small molecules on Ru, Rh and Ir, derived from measurements, the mean absolute error was 0.33 eV (29% of the mean size) in rev-vdW-DF2, 0.49 (43%) in r²SCAN+rVV10, 0.33 (29%) in optB88-vdW and 0.29 (25%) in RPBE. In rev-vdW-DF2, all of them were too strong. RPBE's error is mostly that of NH₃ and two alkanes, which it binds too weakly or not at all. In rev-vdW-DF2, 7 differences between them of over 0.2 eV (0.61 on average) were 25% off, and 100% had the right sign. So rev-vdW-DF2 missed our pass mark (0.2 eV and 25%, with differences under 50% off and 85% right in sign). Trends between faces are barely tested. No measured case had a halogen, a precursor or a large ligand, or was on Mo or a compound.", "In all 26 whole reactions that were checked against tabulated enthalpies (of metal halides, carbonyls and RuO₄), all four methods put the way from the gaseous precursor to the film too far uphill, by a mean 1.6 to 1.9 eV a molecule (47% to 57% of the mean size). Their spread doesn't show this error, and how it's shared among the steps is unknown.", "That check is of clean faces. Among spectators only two values were checked, water's binding among O on Ru and CO's barrier to burning among O on Rh (with 0.44 of a layer, against the measured 0.5), and the mean absolute error was 0.18 eV (20% of the mean size) in rev-vdW-DF2, 0.33 (37%) in r²SCAN+rVV10, 0.18 (21%) in optB88-vdW and 0.27 (30%) in RPBE. These are too few for a pass.", "A lower arrangement may exist. A fragment that is no step's reactant has seldom had such a start.", "Of 161 random states and tops on covered faces, a search twice as long from another seed found one lower by over 0.1 eV for 29 (18%), by 1.12 eV at most, and only a higher one for 25. It found one for 1 of the 2 that had none.", "In 14 random cases with no spin in the narrower cells, VASP's r²SCAN+rVV10 gave the saddles' heights over their two ends within 0.008 eV of this program's on average (1.0% of their mean size), and 0.04 eV at worst."], "search": "The learned potential PET-MAD relaxed 56 starts, and then 48 changes to the lowest. The starts brought the free molecule down onto the layer or into a hole in it, or took its poses from the clean face, so a lower form may lie behind a barrier. Another learned potential relaxed the lowest again. DFT relaxed 4 of the proposed structures.", "reaction": "Co(CH2CHCH2)(CO)3(g) → Co(CH2CHCH2)(CO)3*", "its_energy_eV": {"covered": {"rev-vdW-DF2": -0.38, "r²SCAN+rVV10": -0.45, "optB88-vdW": -0.53, "RPBE": 0.18, "range": "0.71 eV, 184% of their mean size (0.15 eV without RPBE)", "signs": "differ, but only by RPBE's"}, "clean": {"rev-vdW-DF2": -2.01, "r²SCAN+rVV10": -2.34, "optB88-vdW": -1.94, "RPBE": -0.17}}, "rise_from_the_clean_face_eV": {"rev-vdW-DF2": 1.63, "r²SCAN+rVV10": 1.9, "optB88-vdW": 1.41, "RPBE": 0.35, "range": "1.55 eV, 117% of their mean size (0.49 eV without RPBE)", "signs": "agree"}, "in_rev-vdW-DF2": {"bonded": "it lies clear of the slab", "bonded_on_the_clean_face": "Co to 2 Co and 1 Si; C to 1 Co (×2); C to 1 Co and 1 Si; O to 1 Si", "bonds_to_the_slab_Å": "none, and the nearest contact is 4.44 Å", "own_bonds_Å": {"Co1–C2": 2.11, "Co1–C5": 2.02, "C2–C5": 1.41, "Co1–C7": 2.1, "C5–C7": 1.42, "Co1–C10": 1.8, "C10–O11": 1.15, "Co1–C12": 1.76, "C12–O13": 1.15, "Co1–C14": 1.77, "C14–O15": 1.15}, "bader_charge_e": -0.01, "bader_charges_e": {"Co1": 0.65, "C2": -0.11, "C5": -0.07, "C7": -0.11, "C10": 0.93, "O11": -1.12, "C12": 0.93, "O13": -1.12, "C14": 0.93, "O15": -1.13}, "work_function_eV": {"the_layer_alone": 5.25, "with_it": 5.39}, "wavenumbers_cm-1": "16 17 27 33 40 44 69 78 88 96 115 130 334 360 367 369 419 452 474 490 503 532 541 571 594 772 786 906 913 932 946 1010 1178 1215 1378 1466 1481 1981 1993 2035 3043 3045 3069 3128 3130", "to_the_nearest_spectators_Å": ["H9–I(l) 3.19", "H4–I(l) 3.35", "C12–I(l) 3.64"], "structure_Å": "Co1 0.00 0.00 6.16; C2 -1.76 1.10 5.77; H3 -2.02 1.58 6.71; H4 -2.58 0.60 5.26; C5 -0.64 1.54 5.03; H6 -0.56 1.36 3.95; C7 0.46 2.01 5.78; H8 0.29 2.56 6.71; H9 1.40 2.24 5.27; C10 0.17 0.14 7.95; O11 0.33 0.18 9.09; C12 -0.90 -1.50 5.95; O13 -1.51 -2.47 5.85; C14 1.53 -0.58 5.48; O15 2.53 -0.97 5.07; I(l) 2.53 1.75 2.33; I(l) -3.75 1.75 2.34; I(l) -0.61 -1.40 2.32"}, "notes": ["Co(CH2CHCH2)(CO)3* is bound differently on the clean face (Co to 2 Co and 1 Si; C to 1 Co (×2); C to 1 Co and 1 Si; O to 1 Si), so the two faces' values are of unlike states."], "doubts": ["Some of these results are doubtful; see the notes after them."], "notes_on_the_results": {"doubts": ["Co(CH2CHCH2)(CO)3* on the clean face has a moment, but r²SCAN+rVV10 would make the whole slab a magnet. So that method ran without spin, and its energy includes rev-vdW-DF2's change with spin, of -0.00 eV.", "In rev-vdW-DF2 2 of 6 starts of Co(CH2CHCH2)(CO)3* on the clean face didn't stay as they were. The lowest of those became Co(CH2CHCH2)(CO)2* + CO*, 0.00 eV below the given state, which may be short-lived."]}, "run_times": ["a search for a fragment's layers with the learned potential PET-MAD (144 atoms): 2,284 s on 16 vCPUs (AMD EPYC).", "anneals by molecular dynamics, and relaxations with a learned potential, and not DFT (136 atoms): 52 s on one shared H100.", "relaxations with a learned potential, and not DFT, 2 runs (136 to 151 atoms): 1 to 2 s each on one shared H100.", "rev-vdW-DF2 relaxation of a slab in our DFT code, 8 runs (136 to 151 atoms): 80 to 1,690 s each on 16 vCPUs (AMD EPYC, Intel Xeon).", "rev-vdW-DF2 single point on a slab in our DFT code, with a search for lower electronic states, 7 runs (136 to 151 atoms): 56 to 1,489 s each on 16 vCPUs (AMD EPYC, Intel Xeon).", "a search for a fragment's poses with the learned potential PET-MAD (143 atoms): 3,067 s on 16 vCPUs (AMD EPYC).", "a search for a fragment's poses among spectators with the learned potential PET-MAD (151 atoms): 1,588 s on 16 vCPUs (Intel Xeon).", "r²SCAN+rVV10 single point on a slab in our DFT code, with a search for lower electronic states, 4 runs (136 to 151 atoms): 241 to 535 s each on 16 vCPUs (AMD EPYC, Intel Xeon).", "optB88-vdW single point on a slab in our DFT code, with a search for lower electronic states, 4 runs (136 to 151 atoms): 69 to 125 s each on 16 vCPUs (AMD EPYC, Intel Xeon).", "RPBE single point on a slab in our DFT code, with a search for lower electronic states, 4 runs (136 to 151 atoms): 54 to 135 s each on 16 vCPUs (AMD EPYC, Intel Xeon).", "rev-vdW-DF2 force constants of an adsorbate by finite differences in our DFT code, 3 runs (151 atoms): 1,090 to 1,846 s each on 16 vCPUs (AMD EPYC, Intel Xeon).", "rev-vdW-DF2 relaxation with a molecule's height held in our DFT code, with the learned potential PET-MAD choosing the steps, 2 runs (151 atoms): 761 to 920 s each on 16 vCPUs (AMD EPYC, Intel Xeon)."]}